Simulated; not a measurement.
{"formula": "C8H14", "space_group": "P2_1/c", "property": "orbital make-up of the electronic states", "method": {"name": "r²SCAN+rVV10, with Löwdin's projections of the states", "program": "our DFT code", "known_error": "In our tests on 61 crystals, our DFT code and VASP agreed within 0.05 eV on a centre and 1 point on a share nine times in ten, but another choice of orbitals often changes a share by 10 to 60% of itself, and typically moves a centre by 0.1 eV, or by 0.3 for an early metal's d and 0.7 for a metal's p."}, "notes": ["Our DFT code projects the states on free atoms' orbitals, made orthogonal by Löwdin's method, and our own script averages over energy, so counts and shares are approximate.", "A shell's centre is the mean energy of the middle 80% of its filled states, over all its element's atoms, and its marks are the means around their 10% and 90% points. Its count includes its share of the bonds, so a formally empty shell has one too.", "Energies are from the valence-band top, and states are counted down to −12 eV, or −17 for C 2p. A shell may have gaps between its marks, so its centre is a mean and needn't be a level. Weight in a distant band can pull a mark far out, and the centre too.", "The shares of the highest filled and the lowest empty state are means over any states that are degenerate with them. Those within 0.3 eV can differ, since a flatter band nearby can outweigh that state.", "The rest of the states lies in shells that aren't named, such as most elements' outer s, or in no orbital, as between the atoms.", "The remaining notes are on the crystal's structure and ground state.", "In a crystal of molecules, the gap in r²SCAN+rVV10 was typically 35 to 45% narrower than by G₀W₀ in our tests."], "structure": {"cell": {"a": 9.213, "b": 4.808, "c": 8.303, "beta": 100.3}, "sites": [["C", "4e", 0.0401, 0.067, 0.4375], ["C", "4e", 0.1947, 0.5533, 0.9418], ["C", "4e", 0.2743, 0.0898, 0.3238], ["C", "4e", 0.3941, 0.2456, 0.3672], ["H", "4e", 0.0256, 0.5419, 0.1855], ["H", "4e", 0.0491, 0.2082, 0.9601], ["H", "4e", 0.1849, 0.7761, 0.913], ["H", "4e", 0.2269, 0.0665, 0.1944], ["H", "4e", 0.2587, 0.536, 0.066], ["H", "4e", 0.4441, 0.2299, 0.9951], ["H", "4e", 0.4478, 0.1489, 0.7783]], "relaxed_in": "r²SCAN+rVV10", "starting_structure": "a measured one from the Crystallography Open Database"}, "values": {"filled_shells": {"C 2p": {"electrons_per_atom": 3.2, "centre_eV": -4.02, "lower_mark_eV": -9.2, "upper_mark_eV": -0.6}, "H 1s": {"electrons_per_atom": 0.7, "centre_eV": -4.5, "lower_mark_eV": -8.9, "upper_mark_eV": -1.9}}, "shares_within_0.3_eV_of_the_valence_band_top_percent": {"C 2p": 95, "H 1s": 4, "the rest": 1}, "shares_within_0.3_eV_of_the_conduction_band_bottom_percent": {"C 2p": 82, "H 1s": 4, "the rest": 14}, "shares_of_the_highest_filled_state_percent": {"C 2p": 95, "H 1s": 4, "the rest": 1}, "shares_of_the_lowest_empty_state_percent": {"C 2p": 81, "H 1s": 5, "the rest": 15}}, "ground_state": {"method": "r²SCAN+rVV10", "program": "our DFT code", "energy_above_hull_meV_per_atom": 130, "magnetic_order": "none"}, "notes_on_the_results": {"notes": ["The remaining notes are on the crystal's structure and ground state.", "Its volume ends 9% smaller than in the measured structure from which it began. The calculation leaves out thermal and zero-point expansion."]}, "run_times": {"this_property": ["Our DFT code, r²SCAN+rVV10 single point with density of states (44 atoms, 45 k-points, 504-point k-mesh for the density of states): 36 s on 16 vCPUs (AMD EPYC)."]}}